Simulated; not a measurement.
{"formula": "NiWO4", "space_group": "P2/c", "property": "band gap", "method": {"name": "HSE06, without phonons or spin–orbit coupling, but for the values that name the coupling", "program": "dft", "known_error": "In our tests on 44 magnetic insulators of 3d metals, HSE06 missed the measured gap, mostly an edge of absorption, by 0.7 eV on average, and was usually too wide."}, "notes": ["Whether the gap is direct is judged in the zone of the magnetic cell, which is twice as large as the crystal's primitive cell and folds its bands.", "Excitations within a partly filled d shell can absorb light far below this gap.", "That is with the moments along c, and is only an estimate, since a magnet's band edges may be other states in the two methods.", "The remaining notes are on the crystal's structure and ground state.", "r²SCAN+U can choose the wrong magnetic order, or give one to a crystal that really has none."], "values": {"band_gap_eV": 3.98, "gap_type": "indirect", "least_direct_gap_eV": 4.11, "band_gap_with_spin_orbit_eV": 3.96, "sizes_of_the_largest_moments_within_atomic_spheres_μB": {"Ni": 1.72}}, "measured": ["The measured optical gap is 3 eV, from a Tauc plot that assumes an indirect gap, at room temperature, by optical absorption, on a platelet of compacted powder, taken here to be of the form with space group P2/c (Errandonea et al., The Journal of Physical Chemistry C, 2023).", "A measured optical gap includes the effect of vibrations, which usually narrow it, by as much as 1 eV in the widest gaps. The exciton's binding lowers it too, and only some calculations include that. It can lie above a calculated one where the gap is indirect or forbidden, or where it is read from a Tauc plot, which depends on the kind of transition that is assumed.", "Measured: band gap 2.97 eV (wolframite).", "Measured: band gap 3.0 eV (monoclinic wolframite, powder, 300 K, optical absorption).", "Measured: optical gap 3.0 eV (from a Tauc plot that assumes an indirect gap, at room temperature, by optical absorption, on a platelet of compacted powder).", "Measured: ordered moment 2.25 μB (for Ni, by neutron diffraction, on a single crystal).", "Measured: ordered moment 2.25 μB (single crystal, for Ni, single-crystal neutron diffraction).", "Measured on NiWO4 (P2/c): smallest direct gap 3.0 eV (nanostructure, UV-Vis-NIR absorbance)."], "structure": {"cell": {"a": 4.611, "b": 5.674, "c": 4.918, "beta": 89.97}, "sites": [["Ni", "2e", 0, 0.1581, 0.25], ["W", "2f", 0.5, 0.6799, 0.25], ["O", "4g", 0.2421, 0.1227, 0.5967], ["O", "4g", 0.2809, 0.392, 0.068]], "relaxed_in": "r²SCAN+U (U = 2.4 eV on Ni and 3 eV on W)", "starting_structure": "a measured one from the Crystallography Open Database"}, "ground_state": {"method": "r²SCAN+U", "program": "dft", "energy_above_hull_meV_per_atom": 0, "band_gap_eV": 3.14, "band_gap_with_spin_orbit_eV": 3.12, "magnetic_order": "antiferromagnetic"}, "notes_on_the_results": {"notes": ["The gap with spin–orbit coupling is HSE06's, less the 0.02 eV that the coupling takes from the gap in r²SCAN+U on this structure."]}, "run_times": {"this_property": ["HSE06 single point with band energies (24 atoms, 24 k-points, bands at 7 k-points, spin-polarised): 8.8 min on 16 vCPUs (Intel Xeon)."]}}